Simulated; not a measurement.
{"formula": "LiNpSe2", "space_group": "R-3m", "property": "refractive index and optical absorption", "method": {"name": "r²SCAN by independent particles, moved to HSE06's gap, without excitons, local fields, phonons or spin–orbit coupling", "program": "dft", "known_error": "In our test on PbTe, whose gap spin–orbit coupling nearly closes, this method falsely made it a solar cell of 28% efficiency."}, "notes": ["Spin–orbit coupling, which is left out, splits a partly filled f shell, and may change the gap and this spectrum markedly.", "The onsets share the error of HSE06's gap. We have no test on such magnets, and in our tests on four magnetic dioxides of actinides HSE06 missed the measured gap by 0.3 eV on average.", "Coordinates of k are in the reciprocal axes of the conventional cell.", "The remaining notes are on the crystal's structure and ground state.", "A partly filled 5f shell has several states in r²SCAN, and a calculation can end in one that is up to 0.1 eV per atom above the lowest, with another gap and another ranking of the magnetic orders.", "The ground state's moments on neptunium are the spins alone, without the orbital moments that spin–orbit coupling brings. The real moments on neptunium, and their order, may be quite different, or they may vanish.", "r²SCAN puts the filled 5f levels of neptunium too high and the empty ones too low, so the real gap may be much wider than r²SCAN's.", "The ground state's two gaps alone don't show whether spin–orbit coupling has inverted the bands.", "With spin–orbit coupling a gap in r²SCAN is usually too narrow, unless the bands are inverted, so it needn't be nearer the real one than the gap without.", "r²SCAN can choose the wrong magnetic order, or give one to a crystal that really has none."], "caution": "Some of these results are doubtful; see the notes after them.", "values": {"refractive_index_at_long_wavelengths": 2.7, "electronic_permittivity": 7.34, "refractive_index_at_589_nm": 3.06, "refractive_index_at_589_nm_by_polarisation": {"across c": 3.27, "along c": 2.57}, "birefringence_at_long_wavelengths": 0.555, "birefringence_at_589_nm": 1.071, "abbe_number": null, "onset_of_direct_absorption_at_1_per_μm_eV": 1.53, "onset_above_band_gap_eV": 0.45, "onset_of_direct_absorption_at_10_per_μm_eV": 1.8, "direct_absorption_at_589_nm_per_μm": 20, "efficiency_of_an_ideal_solar_cell_0.5_μm_thick_by_direct_absorption_percent": 19.9}, "structure": {"cell": {"a": 4.186, "c": 19.561}, "sites": [["Li", "3a", 0, 0, 0], ["Np", "3b", 0, 0, 0.5], ["Se", "6c", 0, 0, 0.2524]], "relaxed_in": "r²SCAN", "starting_structure": "a calculated one from the Alexandria database"}, "ground_state": {"method": "r²SCAN", "program": "dft", "energy_above_hull_meV_per_atom": 12, "magnetic_order": "ferromagnetic", "kind_of_order_is_decided_in_this_method": false}, "notes_on_the_results": {"notes": ["Spin–orbit coupling takes much of r²SCAN's gap, so this spectrum, which lacks it, may be far from the real one.", "Every transition is moved up by 0.86 eV, which makes the least direct gap 1.53 eV, as in HSE06. The band gap in HSE06 is 1.08 eV, and without phonons nothing is absorbed between the two.", "The transition across r²SCAN's least direct gap, at the zone-boundary point k = (0, 0.5, 1), is weak: its Kane energy 2|p|²/m is 0.55 eV, as a mean over polarisations (0.47 across c and 0.71 along c). The first transition at that point whose mean Kane energy is 1 eV or more lies 2.49 eV higher.", "The polarisations' onsets lie close together: their spread, from where one reaches 1 per μm to where all do, is 0.02 eV.", "Up to 9 eV, the mean ε₂, smoothed by 0.1 eV, has peaks of 5.4 at 2.1 eV, 6.9 at 4.7 eV, 6.9 at 5.4 eV and 11 at 8.0 eV.", "Light of 589 nm lies above the direct gap, so the index there is the real part of a complex one, which we haven't tested and which can change fast with the wavelength. The mean index doesn't rise from 656 nm to 486, where it is 3.08 and 2.49, so it has no Abbe number.", "The mean indices, the absorption, its onsets and the efficiency are from n and k averaged over the three principal polarisations, whose permittivities are the eigenvalues of the complex tensor. The electronic permittivity is the mean of those eigenvalues in the static limit, and so needn't be the mean index squared. At 589 nm the three polarisations have indices of 2.57, 2.97 and 3.64, and coefficients 4πk/λ of 5.3, 11 and 44 per μm. The calculated state has less symmetry than the space group, so the principal polarisations aren't those that the space group singles out, and this spectrum is that of one domain. A figure across c is from ε averaged over that plane. Where the polarisations differ much, a real film or powder can be far from their mean, depending on its grains' size and orientation.", "Sunlight (AM1.5G) offers 44.6 mA/cm² above the band gap of 1.08 eV, of which a film 500 nm thick on a mirror, with no reflection at its front, absorbs 27.8 by direct transitions. With only the radiative loss of a perfect absorber with that gap, a film's efficiency would be 19.9%. With so indirect a gap a real film also absorbs with a phonon's help, as silicon does, and could be far more efficient. That is as uncertain as the absorption near the edge.", "The shift exceeds the gap that it corrects, so the strength of the absorption near the edge is uncertain. Where that absorption is strong, the index is uncertain too, even at long wavelengths. In a magnet one shift for all transitions is crude, and those within an ion's own shell, which colour many such crystals, are missing. Its magnetic order, with its orbitals, has less symmetry than the given structure, and so adds to any difference between polarisations. Domains, or warmth, would average that part out. With Np, spin–orbit coupling could lower the edge by anything from almost nothing to about 1.2 eV, and no value from this spectrum is corrected for that. If p, d or f levels of Np form a band edge, spin–orbit coupling mixes them, which can brighten a weak or forbidden transition, though not one that parity forbids. r²SCAN misplaces the f levels of Np, so the transitions from or to them are unreliable.", "The order of its orbitals, or a slight distortion, splits polarisations that the given structure makes alike, so the spread of the onsets is unsure, and the birefringence may owe something to that order.", "The remaining notes are on the crystal's structure and ground state.", "The magnetic order is undecided, since the lowest states are too close to rank with confidence."]}, "run_times": {"this_property": ["HSE06 single point with band energies, with its SCF unconverged, 2 runs (4 atoms, 75 k-points, bands at 5 k-points, spin-polarised): 21 to 38 s each on 16 vCPUs (Intel Xeon).", "PBEsol+U single point, 2 runs (4 atoms, 30 k-points, spin-polarised): 9 to 21 s each on 4 vCPUs (Intel Xeon).", "PBEsol+U search for the lowest filling of the orbitals (4 atoms, 30 k-points, spin-polarised, light settings): 57 s on 4 vCPUs (Intel Xeon).", "HSE06 single point with band energies (4 atoms, 75 k-points, bands at 5 k-points, spin-polarised): 7.6 min on 16 vCPUs (Intel Xeon).", "r²SCAN single point with independent-particle optics, 2 runs (4 atoms, 405 k-points, spin-polarised): 3.2 min (1 k-point for the optics, 19 empty bands) and 21 min (31 empty bands, k·p interpolation between the k-points) on 4 vCPUs (Intel Xeon).", "Together these used 4.0 vCPU-hours."]}}